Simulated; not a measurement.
{"formula": "PuOF", "space_group": "P4/nmm", "property": "magnetic ordering temperature, exchange couplings and magnons", "method": {"name": "r²SCAN+U (U = 1 eV on Pu) fit to collinear orders' energies, with a classical Monte Carlo", "program": "The DFT code and UppASD 6.0.2", "known_error": "Our tests had too few crystals with such spins to give its error."}, "notes": ["The couplings are from the energies of collinear orders, with the relaxed crystal held. 23 runs were made, in cells of up to 24 atoms. The k-meshes have 24 to 96 points. The order's distortion, which is averaged out of the structure, is left out of these runs too. It lowers the calculated order, so the model can understate that order's stability and its ordering temperature.", "The Curie–Weiss temperature is much rougher than an ordering temperature, and can have the wrong sign where couplings compete.", "With the same couplings, quantum spins S would have mean-field and Curie–Weiss temperatures (S + 1)/S times as large as these classical ones.", "With a U the couplings and magnons may still be too strong. Classical spins order too low, which can hide that in the temperature.", "The remaining notes are on the crystal's structure and ground state.", "An order of f orbitals can distort a crystal far more here than it really does.", "r²SCAN+U can choose the wrong magnetic order, or give one to a crystal that really has none."], "caution": "The crystal's structure or ground state is in some doubt; see the notes after the results.", "values": {"neel_temperature_K": null}, "structure": {"origin_choice": 2, "cell": {"a": 3.986, "c": 5.729}, "sites": [["Pu", "2c", 0.25, 0.25, 0.2157], ["O", "2a", 0.75, 0.25, 0], ["F", "2b", 0.75, 0.25, 0.5]], "relaxed_in": "r²SCAN+U (U = 1 eV on Pu)", "starting_structure": "a calculated one from the Materials Project"}, "ground_state": {"method": "r²SCAN+U", "program": "dft", "energy_above_hull_meV_per_atom": 0, "magnetic_order": "antiferromagnetic"}, "notes_on_the_results": {"notes": ["Because of the f moments of Pu, none of the figures below is given as a value.", "They are fitted to E = −Σ J e·e over pairs of unit vectors, so a positive J favours parallel spins. There are 7 couplings, out to 7.0 Å, which take in those of longer bonds. Of the couplings, 4 are too small to tell from none, and taken as none. The fit misses the energies by 0.06 meV per spin, where those energies span 6.9 meV per spin. The spins are Pu 5.0 μB, by the orders' net moments. Spin–orbit coupling is left out, and the functional describes the f moments of Pu badly, so what follows may be far from the truth.", "The chief couplings in meV, each with the first atom's number of such neighbours and how their spins lie: Pu–Pu −1.48 (4 at 3.75 Å, opposed), −0.53 (4 at 3.99 Å, parallel), −0.22 (4 at 4.31 Å, opposed).", "All of one atom's couplings add up to: Pu +4.72 meV. In such a sum each counts as positive where it favours this order. In the model, parallel spins lie 6.8 meV per spin above this order, with the structure held.", "In the model this order is stable against every small turn, so no spiral, canting or other order lies lower.", "In a classical Monte Carlo (UppASD) it orders at 11 K, against 18 K in mean field. Couplings that oppose this order cancel 31% of those that favour it. The Monte Carlo's figure is sensitive to errors in that share. The Curie–Weiss temperature is −35 K.", "Magnons, by UppASD's linear spin-wave theory without anisotropy: their band is 1.9 meV wide, and long waves travel at 0.80 km/s in the fastest direction and 0.51 in the slowest.", "The remaining notes are on the crystal's structure and ground state.", "The ground state's moments on plutonium are the spins alone, without the orbital moments that spin–orbit coupling brings. The real moments on plutonium, and their order, may be quite different, or they may vanish.", "An order of the f orbitals strains the crystal by up to 1.6% and shifts atoms by up to 0.05 Å, which is averaged out in the structure that is given."]}, "run_times": {"this_property": ["r²SCAN+U single point, 23 runs (spin-polarised): from 18 s (6 atoms, 96 k-points) to 10 min (24 atoms, 24 k-points) on 4 vCPUs (AMD EPYC), summing to 45 min.", "UppASD, classical Heisenberg Monte Carlo temperature scan with the model's ground state and spin waves (2 spins and 12 couplings per cell, supercells of some thousands of spins): 20 s on 16 vCPUs (AMD EPYC).", "Together these used 3.1 vCPU-hours."]}}